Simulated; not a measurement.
{"formula": "CuC2N8·H2O", "space_group": "C2/c", "property": "Bader charges", "method": {"name": "r²SCAN, with Bader's analysis of the density", "program": "our DFT code", "known_error": "In our tests on over 100 crystals, our DFT code's and VASP's mean charges of an element differed by 0.01 e in the median, and by about 0.3 e at most, in perchlorates, where our DFT code's match a calculation with all the electrons."}, "notes": ["Sites are numbered by element in the order of the structure's list, and are given only where an element's atoms differ by 0.05 e or more.", "A Bader charge is not an oxidation state: in a salt it's usually smaller, and in an alloy it also counts how the atoms share the space.", "Our own script averages the atoms' charges, and gives any maximum of the density on a bond between two like atoms of a non-metal or metalloid to those atoms.", "The remaining notes are on the crystal's structure and ground state.", "r²SCAN can choose the wrong magnetic order, or give one to a crystal that really has none."], "caution": "The crystal's structure or ground state is in some doubt; see the notes after the results.", "structure": {"cell": {"a": 11.21, "b": 7.67, "c": 8.682, "beta": 128.86}, "sites": [["Cu", "4c", 0.25, 0.25, 0], ["C", "8f", 0.0575, 0.068, 0.2359], ["O", "4e", 0, 0.6, 0.25], ["N", "8f", 0.0565, 0.1827, 0.1207], ["N", "8f", 0.1789, 0.0397, 0.8227], ["N", "8f", 0.1802, 0.1411, 0.1393], ["N", "8f", 0.2458, 0.4902, 0.7413], ["H", "8f", 0.0351, 0.4764, 0.6965]], "relaxed_in": "r²SCAN", "starting_structure": "a measured one from the Crystallography Open Database"}, "values": {"mean_charges_e": {"Cu": 1.2, "C": 1.09, "O": -1.21, "N": -0.42, "H": 0.62}, "charges_of_unlike_sites_e": {"N1": -0.66, "N2": -0.73, "N3": -0.21, "N4": -0.09}, "mean_basin_volumes_Å3": {"Cu": 10.0, "C": 6.5, "O": 17.0, "N": 12.1, "H": 2.5}}, "ground_state": {"method": "r²SCAN", "program": "our DFT code", "energy_above_hull_meV_per_atom": 340, "magnetic_order": "antiferromagnetic"}, "notes_on_the_results": {"notes": ["The basins leave out 2% of the cell, where the density is under 0.001 electrons per bohr³.", "The remaining notes are on the crystal's structure and ground state.", "Without a U, the gap in r²SCAN of a compound with moments on an open d shell can be several times too narrow."]}, "run_times": {"this_property": ["Our DFT code, r²SCAN single point with Bader charges (28 atoms, 150 k-points, spin-polarised): 62 s on 16 vCPUs (AMD EPYC)."]}}